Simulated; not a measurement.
{"formula": "Mg2NiSn", "space_group": "P6_3/mmc", "property": "electric field gradients and quadrupole couplings", "method": {"name": "r²SCAN", "program": "our DFT code", "known_error": "In our tests on 74 crystals, 83 quadrupole couplings of various elements lay typically 10% from the measured ones, and within 25% four times in five, though small ones can be far off."}, "notes": ["The gradients are for atoms at rest. Vzz is the tensor's principal value of largest size. A coupling is the size of eQVzz/h, for the isotope's tabulated quadrupole moment Q (Stone, IAEA, INDC(NDS)-0833, 2021).", "Spin–orbit coupling is left out, which can move the gradients at and beside Sn. In our tests it moved some heavy elements' by next to nothing, and Bi's in Bi₂Se₃ by over half.", "The gradient at Ni is less sure than the known error says. In our repeats of gradients over 0.3 × 10²¹ V/m² that passed our other checks, our DFT code's and VASP's sizes differed by over a quarter at 17 of 48 sites of Ni and 12 of 44 of Ir, against 4% of all others."], "caution": "Some of these results are doubtful; see the notes after them.", "values": {"sites": {"Mg": {"Vzz_1e21_V_per_m2": -0.4, "asymmetry": 0.0, "Vzz_axis": "along c (along its bonds to Mg and Ni)", "isotope": "25Mg", "quadrupole_coupling_size_MHz": 1.91, "highest_NQR_line_MHz": 0.572}, "Ni": {"Vzz_1e21_V_per_m2": 2.13, "asymmetry": 0.0, "isotope": "61Ni", "quadrupole_coupling_size_MHz": 8.35, "highest_NQR_line_MHz": 4.17}, "Sn": {"Vzz_1e21_V_per_m2": 24.7, "asymmetry": 0.0}}}, "structure": {"cell": {"a": 4.455, "c": 8.44}, "sites": [["Mg", "4f", "1/3", "2/3", 0.5765], ["Ni", "2c", "1/3", "2/3", 0.25], ["Sn", "2b", 0, 0, 0.25]], "relaxed_in": "r²SCAN", "starting_structure": "a calculated one from the Alexandria database"}, "ground_state": {"method": "r²SCAN", "program": "our DFT code", "energy_above_hull_meV_per_atom": 31, "magnetic_order": "none"}, "notes_on_the_results": {"notes": ["At Ni and Sn, a coarser mesh of k-points may change the gradient by up to a quarter, or by 0.04 × 10²¹ V/m² where it is small."]}, "run_times": {"this_property": ["Our DFT code, r²SCAN single point with electric field gradients (8 atoms, 3,240 k-points): 10 s on 16 vCPUs (AMD EPYC).", "Our DFT code, r²SCAN single point with electric field gradients (8 atoms, 1,568 k-points): 16 s on 4 vCPUs (AMD EPYC).", "Together these used 3.7 vCPU-minutes."]}}